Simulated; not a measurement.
{"formula": "YIn2CrS6", "space_group": "R3", "property": "altermagnetism and spin splitting", "method": {"name": "r²SCAN", "program": "dft", "known_error": "Its classing of a given order agreed with a second analysis for all 137 antiferromagnets in our tests, so it is as sure as the calculated order and structure."}, "notes": ["These values belong to the calculated collinear order, which may well not be the real one, and another order would have others.", "The remaining notes are on the crystal's structure and ground state.", "r²SCAN can choose the wrong magnetic order, or give one to a crystal that really has none."], "caution": "The crystal's structure or ground state is in some doubt; see the notes after the results.", "structure": {"cell": {"a": 6.528, "c": 17.646}, "sites": [["Y", "3a", 0, 0, 0], ["In", "3a", 0, 0, 0.2007], ["In", "3a", 0, 0, 0.7114], ["Cr", "3a", 0, 0, 0.508], ["S", "9b", 0.0275, 0.6938, 0.1016], ["S", "9b", 0.0488, 0.3772, 0.261]], "relaxed_in": "r²SCAN", "starting_structure": "a calculated one from the Alexandria database"}, "values": {"is_altermagnet": false, "largest_spin_moment_within_a_sphere_μB": 2.74}, "ground_state": {"method": "r²SCAN", "program": "dft", "energy_above_hull_meV_per_atom": 64, "magnetic_order": "antiferromagnetic"}, "notes_on_the_results": {"notes": ["In the calculated order, spins are opposed in 2/3 of the Cr–Cr pairs at 6.53 Å and in 2/3 at 6.99 Å. The real crystal's pattern can be another.", "It isn't an altermagnet, since a translation takes one spin's atoms to the other's, which makes the two spins' bands the same at every k-point. None of the orders that were searched is one.", "The remaining notes are on the crystal's structure and ground state.", "Without a U, the gap in r²SCAN of a compound with moments on an open d shell can be several times too narrow."]}}